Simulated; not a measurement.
{"material": "amorphous SiO₂/largely crystalline HfO₂ with an oxide layer of 50% La and 50% Ra", "family": "dipole layers between amorphous silica and largely crystalline hafnia", "design": {"dopant": "La", "codopant": "Ra", "share": 50}, "added_cations_1e14_per_cm2": {"La": 3.63, "Ra": 3.63}, "method": "Learned potentials made this structure. NEP89 quenched the two films, and PET-MAD relaxed them, and then, with every mass set to 25 u, melted the middle of the stack at 5000 K, held it at 3200 K for 4.5 ps, cooled it to 1400 K in 9 ps and then to 100 K, and relaxed it. r²SCAN at 500 eV (PAW, Γ point, dipole correction) then relaxed it for up to 12 steps, towards 0.12 eV/Å. Atoms tagged 0 stayed where the potentials put them, and those tagged 2 moved as one body. The undoped stacks' and crystalline oxides' values were calculated beforehand in the DFT code, with the same PAW files. A threshold shift is the vacuum step of a blank, which is the same stack with a layer of HfO₂, less this stack's.", "check_against_measurements": "This method missed its check: for six elements, differences between mean shifts were 0.32 V off, where 0.25 was allowed and predicting no change gives 0.44. That supports a large change's direction, and not its size. The other quantities are unchecked. No measured shift was compared for Ra.", "limits": "There is no silicon channel, gate metal or fixed charge, and the layer was put at the interface by hand. The potentials have no explicit long-range electrostatics. PET-MAD's energies favour large dipoles more than r²SCAN's do, so it probably exaggerates differences between layers. The slab's free faces can set its gap. The melt's height is fixed by an assumed volume for each oxide, which the added thickness mostly repeats.", "note": "This is one small glass. Its step scatters from glass to glass by 0.6 to 1.2 V, depending on the layer, so only the mean of many is a prediction. A state's shares are as the DFT code divides it among the atoms, and another division would give other shares.", "zero_of_the_shifts": "The blank only adds HfO₂ to HfO₂, which should shift nothing, yet its vacuum step lies 0.26 ± 0.05 V from that of the stack with no layer, for an unknown cause. So the zero of these shifts is unsure by about that much, and those from the blank were mostly more negative than the measured ones.", "threshold_shift_of_all_cells_V": {"mean": -1.103, "standard_error": 0.084, "cells": 127, "mean_from_the_stack_with_no_layer": -0.842}, "r2SCAN": {"vacuum_step_hafnia_less_silica_eV": -0.712, "slab_gap_eV": 3.836, "highest_filled_state_shares": {"O": 0.85, "Si": 0.0, "Hf": 0.0, "La": 0.11, "Ra": 0.03}, "lowest_empty_state_shares": {"O": 0.54, "Si": 0.01, "Hf": 0.25, "La": 0.08, "Ra": 0.11}, "threshold_shift_V": -1.674, "largest_force_left_eV_per_angstrom": 0.209, "dopants": {"La": {"effective_coordination_number": 5.14, "oxygen_bond_angstrom": 2.395, "share_of_its_oxygens_on_Si": 0.58, "share_of_its_oxygens_on_Hf": 0.42}, "Ra": {"effective_coordination_number": 5.09, "oxygen_bond_angstrom": 2.767, "share_of_its_oxygens_on_Si": 0.37, "share_of_its_oxygens_on_Hf": 0.58}}, "Si_O_Si_bridges": 41, "oxygens_on_one_Si": 14, "O_O_bonds": 0}, "structure_from_the_learned_potentials": {"cell_angstrom": [10.5, 10.5, 30.0], "elements": "O Si Si Si O O O Si O O O Si Si O Si O Si Si Si O Si O O Si O O O Si Si O O O O O Si O O Si O O Si O O O O Si O O Si O O O O Si O Si O O O Si Si O O Si O O O O O O O O Hf O O Hf O O O O Hf O O Hf Hf O Hf O O O Hf O Hf O O O O O Hf O Hf O O O Hf O O Hf O O Hf Hf O O Hf O O O O Hf Hf O O O O Hf O Hf O O Hf O O O Hf O O O Hf O Hf O O Hf O O La Ra O O O O O La Ra Ra La La Ra O O O", "tags": "111000111110010001101110010110011100010110000011001010110000011100100001212122111212211222111112212121112212111121222211221111222212112222221121111111111111111111", "positions_angstrom": [[1.281, 4.073, 15.419], [2.616, 9.42, 11.792], [6.681, 6.984, 9.207], [1.159, 3.825, 6.052], [6.919, 7.622, 6.068], [6.469, 1.469, 6.289], [10.197, 4.212, 10.004], [0.428, 3.659, 11.36], [8.471, 10.411, 15.513], [7.874, 0.972, 11.426], [7.014, 6.717, 13.107], [8.874, 3.632, 6.377], [10.361, 4.846, 8.553], [3.705, 2.984, 12.497], [3.841, 4.795, 5.856], [1.033, 4.197, 7.639], [7.846, 0.888, 6.966], [7.234, 1.333, 9.954], [4.348, 10.472, 10.034], [4.77, 3.497, 5.457], [9.775, 9.936, 14.599], [10.101, 0.703, 10.411], [4.155, 9.335, 11.186], [8.081, 8.376, 6.951], [1.217, 0.791, 8.288], [0.989, 4.835, 12.298], [1.856, 8.238, 7.469], [7.383, 4.47, 10.671], [0.636, 10.396, 9.498], [8.982, 2.022, 6.671], [10.392, 9.069, 8.921], [6.073, 4.867, 11.587], [5.846, 0.53, 10.042], [10.079, 0.967, 17.835], [2.26, 1.358, 7.186], [3.602, 4.779, 7.455], [3.718, 9.927, 8.679], [9.458, 1.099, 11.837], [2.317, 4.683, 5.263], [1.671, 2.84, 10.747], [3.251, 2.76, 10.989], [7.567, 8.204, 8.511], [1.594, 2.268, 6.037], [10.159, 4.002, 5.426], [4.715, 6.122, 5.534], [6.066, 3.047, 6.34], [2.746, 10.383, 13.076], [7.271, 2.974, 10.04], [0.318, 7.854, 7.945], [0.245, 6.421, 8.718], [1.73, 9.86, 10.525], [8.157, 9.908, 6.41], [5.995, 7.342, 10.65], [4.162, 3.597, 8.397], [1.932, 8.059, 12.323], [0.515, 5.481, 15.412], [7.372, 3.883, 5.815], [3.384, 2.216, 7.998], [7.768, 0.681, 8.552], [3.17, 9.232, 7.303], [5.41, 7.195, 6.544], [4.001, 3.814, 9.974], [7.565, 5.651, 9.565], [5.761, 6.463, 12.042], [5.585, 6.609, 8.059], [2.811, 0.039, 6.409], [3.577, 1.253, 10.592], [9.612, 7.793, 6.824], [8.996, 4.578, 7.7], [4.389, 8.449, 6.612], [5.712, 3.369, 7.912], [4.386, 6.504, 12.829], [4.242, 0.0, 24.308], [9.465, 8.768, 20.169], [5.715, 0.001, 22.923], [8.291, 10.434, 20.641], [2.95, 8.758, 24.68], [8.235, 7.0, 22.729], [4.199, 3.166, 15.403], [4.479, 5.076, 20.875], [0.511, 1.874, 19.419], [8.238, 3.5, 22.73], [8.142, 3.066, 16.403], [4.242, 3.501, 24.311], [6.826, 5.254, 23.215], [2.445, 8.643, 20.761], [8.596, 3.65, 20.633], [5.71, 7.002, 22.921], [0.143, 1.75, 24.731], [0.143, 8.752, 24.733], [5.977, 3.428, 16.288], [2.029, 3.106, 18.895], [5.81, 5.232, 19.298], [6.974, 1.62, 21.055], [7.04, 5.301, 21.084], [2.989, 0.002, 22.722], [5.39, 8.75, 24.736], [7.049, 8.801, 21.109], [9.494, 3.5, 24.311], [1.832, 0.25, 19.008], [1.576, 5.255, 23.209], [9.527, 1.632, 20.778], [1.928, 5.328, 20.936], [0.653, 10.283, 15.394], [1.58, 1.753, 23.208], [0.458, 7.004, 22.918], [4.71, 3.477, 18.838], [6.83, 1.751, 23.216], [6.558, 3.724, 14.346], [9.826, 3.448, 18.983], [3.128, 0.147, 20.519], [8.29, 7.073, 20.623], [5.714, 3.502, 22.924], [6.218, 5.16, 17.146], [1.579, 8.753, 23.206], [0.463, 0.002, 22.917], [0.141, 5.252, 24.734], [5.388, 5.252, 24.737], [4.666, 10.489, 19.212], [3.166, 3.497, 20.491], [9.492, 7.002, 24.311], [8.24, 10.495, 22.73], [7.515, 0.322, 18.799], [9.487, 5.508, 20.39], [1.453, 6.456, 14.479], [5.794, 1.745, 19.371], [2.987, 3.503, 22.727], [9.497, 10.499, 24.31], [8.201, 5.254, 24.684], [8.203, 1.753, 24.686], [8.286, 1.201, 17.062], [2.947, 5.257, 24.68], [0.197, 6.17, 16.837], [4.032, 9.704, 15.699], [6.828, 8.751, 23.214], [2.983, 7.011, 22.725], [0.462, 3.504, 22.918], [2.951, 1.754, 24.679], [4.239, 7.003, 24.309], [5.391, 1.751, 24.737], [3.285, 6.721, 20.713], [4.316, 1.856, 20.81], [8.201, 8.751, 24.687], [7.817, 4.992, 13.641], [9.678, 0.195, 13.129], [9.881, 8.373, 14.198], [10.481, 6.926, 12.56], [2.304, 1.819, 16.556], [9.518, 5.404, 14.607], [7.213, 3.552, 19.185], [4.407, 6.856, 19.036], [7.405, 6.685, 18.872], [8.533, 4.67, 11.831], [8.812, 4.991, 17.657], [5.654, 8.755, 17.578], [0.707, 8.505, 18.412], [2.321, 8.762, 14.723], [3.155, 4.74, 13.856], [5.167, 0.979, 13.653], [1.8, 1.776, 21.111], [9.991, 2.587, 12.163], [6.109, 1.594, 17.16]]}, "structure_after_r2SCAN": {"cell_angstrom": [10.5, 10.5, 30.0], "elements": "O Si Si Si O O O Si O O O Si Si O Si O Si Si Si O Si O O Si O O O Si Si O O O O O Si O O Si O O Si O O O O Si O O Si O O O O Si O Si O O O Si Si O O Si O O O O O O O O Hf O O Hf O O O O Hf O O Hf Hf O Hf O O O Hf O Hf O O O O O Hf O Hf O O O Hf O O Hf O O Hf Hf O O Hf O O O O Hf Hf O O O O Hf O Hf O O Hf O O O Hf O O O Hf O Hf O O Hf O O La Ra O O O O O La Ra Ra La La Ra O O O", "tags": "111000111110010001101110010110011100010110000011001010110000011100100001212122111212211222111112212121112212111121222211221111222212112222221121111111111111111111", "positions_angstrom": [[1.183, 4.118, 15.435], [2.538, 9.393, 11.813], [6.681, 6.985, 9.211], [1.159, 3.825, 6.052], [6.919, 7.622, 6.068], [6.469, 1.469, 6.289], [10.163, 4.214, 9.996], [0.409, 3.706, 11.362], [8.363, 10.68, 15.596], [7.878, 1.001, 11.413], [7.004, 6.625, 13.067], [8.874, 3.632, 6.377], [10.361, 4.846, 8.553], [3.649, 3.053, 12.484], [3.841, 4.795, 5.856], [1.033, 4.197, 7.639], [7.846, 0.888, 6.966], [7.194, 1.305, 9.956], [4.319, 10.451, 10.071], [4.77, 3.497, 5.457], [9.623, 10.102, 14.712], [10.117, 0.684, 10.448], [4.093, 9.333, 11.236], [8.081, 8.376, 6.951], [1.217, 0.791, 8.288], [0.9, 4.914, 12.294], [1.856, 8.238, 7.469], [7.294, 4.444, 10.631], [0.633, 10.397, 9.503], [8.982, 2.022, 6.671], [10.392, 9.069, 8.921], [5.952, 4.889, 11.449], [5.848, 0.43, 10.047], [9.713, 0.417, 18.077], [2.26, 1.358, 7.186], [3.602, 4.779, 7.455], [3.718, 9.927, 8.679], [9.45, 1.127, 11.856], [2.317, 4.683, 5.263], [1.649, 2.885, 10.734], [3.228, 2.786, 10.983], [7.567, 8.204, 8.511], [1.594, 2.268, 6.037], [10.159, 4.002, 5.426], [4.715, 6.122, 5.534], [6.066, 3.047, 6.34], [2.61, 10.412, 13.052], [7.165, 2.948, 10.005], [0.318, 7.854, 7.945], [0.245, 6.421, 8.718], [1.75, 9.835, 10.482], [8.157, 9.908, 6.41], [6.013, 7.378, 10.65], [4.162, 3.597, 8.397], [1.816, 8.066, 12.373], [0.358, 5.485, 15.49], [7.372, 3.883, 5.815], [3.384, 2.216, 7.998], [7.768, 0.681, 8.552], [3.17, 9.232, 7.303], [5.41, 7.195, 6.544], [3.97, 3.833, 9.955], [7.56, 5.646, 9.552], [5.721, 6.446, 12.012], [5.585, 6.609, 8.059], [2.811, 0.039, 6.409], [3.607, 1.284, 10.593], [9.612, 7.793, 6.824], [8.996, 4.578, 7.7], [4.389, 8.449, 6.612], [5.712, 3.369, 7.912], [4.359, 6.512, 12.814], [3.918, -0.134, 24.266], [9.127, 8.564, 20.102], [5.391, -0.132, 22.882], [8.014, 10.214, 20.58], [2.626, 8.624, 24.639], [7.911, 6.866, 22.687], [4.016, 3.174, 15.315], [4.059, 4.999, 20.845], [0.183, 1.63, 19.414], [7.914, 3.367, 22.688], [7.903, 3.132, 16.303], [3.919, 3.367, 24.269], [6.503, 5.12, 23.173], [2.038, 8.551, 20.784], [8.12, 3.313, 20.565], [5.386, 6.868, 22.879], [-0.18, 1.617, 24.69], [-0.181, 8.618, 24.692], [5.784, 3.411, 16.186], [1.428, 3.121, 18.951], [5.383, 5.155, 19.264], [6.67, 1.602, 21.019], [6.655, 5.199, 21.061], [2.665, -0.132, 22.681], [5.066, 8.616, 24.694], [6.747, 8.637, 21.067], [9.17, 3.367, 24.27], [1.657, 0.219, 18.939], [1.252, 5.122, 23.167], [9.222, 1.461, 20.823], [1.52, 5.196, 20.95], [0.525, 10.429, 15.479], [1.256, 1.619, 23.166], [0.135, 6.87, 22.876], [4.207, 3.375, 18.835], [6.506, 1.617, 23.174], [6.368, 3.688, 14.216], [9.096, 2.81, 18.669], [2.844, 0.006, 20.5], [7.976, 6.866, 20.58], [5.39, 3.368, 22.882], [5.832, 5.101, 17.126], [1.255, 8.62, 23.165], [0.14, -0.131, 22.876], [-0.183, 5.119, 24.692], [5.064, 5.118, 24.695], [4.405, 10.352, 19.26], [2.762, 3.395, 20.451], [9.168, 6.868, 24.269], [7.917, 10.361, 22.689], [7.135, 0.265, 18.846], [9.036, 5.147, 20.125], [1.291, 6.547, 14.642], [5.411, 1.654, 19.35], [2.663, 3.37, 22.685], [9.173, 10.365, 24.268], [7.877, 5.12, 24.643], [7.88, 1.62, 24.644], [8.087, 1.35, 17.298], [2.623, 5.123, 24.638], [-0.092, 6.065, 16.926], [3.938, 9.732, 15.645], [6.504, 8.618, 23.172], [2.659, 6.877, 22.683], [0.138, 3.37, 22.877], [2.627, 1.62, 24.638], [3.916, 6.869, 24.267], [5.067, 1.617, 24.695], [2.838, 6.626, 20.649], [3.959, 1.762, 20.797], [7.877, 8.617, 24.645], [7.74, 4.883, 13.646], [9.62, 0.262, 13.179], [9.673, 8.508, 14.378], [10.312, 7.036, 12.738], [2.196, 1.921, 16.634], [9.415, 5.401, 14.6], [6.724, 3.468, 19.147], [4.022, 6.772, 19.003], [7.027, 6.594, 18.864], [8.406, 4.542, 11.828], [8.517, 4.911, 17.714], [5.501, 8.692, 17.62], [0.348, 8.577, 18.158], [2.165, 8.904, 14.788], [3.026, 4.779, 13.844], [5.008, 0.955, 13.672], [1.465, 1.617, 21.083], [10.012, 2.604, 12.168], [5.883, 1.632, 17.168]]}, "run_times": ["melt and quench of 2 cells with the learned potential PET-MAD, 64 runs (162 atoms): 2,928 to 5,736 s each on 4 vCPUs (AMD EPYC, Intel Xeon).", "r²SCAN relaxation, 128 runs (162 atoms): 255 to 2,929 s each on 16 vCPUs (AMD EPYC, Intel Xeon).", "HSE06 single point, 4 runs (162 atoms): 498 to 577 s each on 16 vCPUs (AMD EPYC)."]}